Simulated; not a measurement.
{"material": "amorphous In₅₉Sn₂₄Si₁₇ oxide", "family": "amorphous oxide semiconductors", "design": {"base": "In", "second": "Sn", "second_percent": 24, "third": "Si", "third_percent": 17, "fourth": null, "fourth_percent": 0}, "nominal_atomic_percent": {"In": 21.81, "O": 63.03, "Si": 6.28, "Sn": 8.87}, "method": "One cell of this glass, which learned potentials quenched from the melt and DFT then relaxed. One cell's values scatter about the glass's. Springs kept the hot anions from pairing. So fast a quench leaves more disorder than a real glass has, and the composition may really crystallise or unmix. VASP then calculated the cells in r²SCAN+rVV10 at one k-point, without spin. A cell counts as relaxed if no force is over 0.15 eV/Å. A learned potential proposes how the ions follow a strain or a field, and directions in which it slides are pinned. That can leave one cell's modulus a fifth too high. The moduli are Voigt's averages, an upper bound. Neighbours are counted within 1.32 times the cation's usual distance to its three nearest anions, and their means are over the cations. The mean bond length averages each kind of bond's median. The formation energy is from the elements' crystals and molecules, whose runs had their own cutoff and k-meshes, with no correction. The electrons' responses are plain r²SCAN's. The spectrum is of independent electrons on a finer mesh, with the empty bands raised by HSE06's shift. Tauc's line is fitted where α is 30,000 to 200,000 per cm, and no gap is given where it ends well below the cells' lowest transitions. The index is at 633 nm, from ε∞ in a finite field, with that spectrum's dispersion.", "check_against_measurements": {"summary": "Against measurements on dense films and bulk glasses of oxides and oxynitrides, this method's mean error, and its root-mean-square error in a change, were: density 1% low and 5% (45 cases); Young's modulus 18% low and 21% (29 cases); index 1% high and 3% (34 cases); dielectric constant κ 3% low and 37% (76 cases); Tauc gap 13% low and 23% (31 cases, and 1 with no value). Over amorphous materials of all sorts, they were 1% high and 2% for 50 bond lengths, and 1% high and 13% for 53 coordination numbers. No formation energy or thermal conductivity was compared.", "properties": {"density": {"bar": "met", "least_change_taken_as_resolved": "12%"}, "Young's modulus": {"bar": "missed, with an error in a change of 21% (23% among films), against a bar of 11% and 64% for predicting no change", "least_change_taken_as_resolved": "26%"}, "refractive index": {"bar": "missed, with an error in a change of 4.1% among films, against a bar of 3.5% and 19% for predicting no change", "least_change_taken_as_resolved": "7%"}, "dielectric constant κ": {"bar": "missed, with an error in a change of 37% (45% among films), against a bar of 15% and 90% for predicting no change", "least_change_taken_as_resolved": "57%"}, "mean bond length": {"bar": "missed, with an error in a change of 2.7% among films, against a bar of 2% and 22% for predicting no change", "least_change_taken_as_resolved": "4%"}, "mean coordination number": {"bar": "missed, with an error in a change of 13% (15% among films), against a bar of 10% and 69% for predicting no change", "least_change_taken_as_resolved": "17%"}}}, "atoms_in_the_cell": {"In": 22, "O": 63, "Si": 6, "Sn": 9}, "density_g_per_cm3": 6.241, "youngs_modulus_gpa": 108.987, "mean_coordination": 5.459, "mean_bond_length_angstrom": 2.077, "formation_energy_ev_per_atom": -1.998, "bulk_modulus_gpa": 117.056, "shear_modulus_gpa": 40.521, "failures": [], "structure_from_the_learned_potential": {"cubic_cell_side_angstrom": 10.843, "positions_angstrom": {"In": [[7.557, 5.791, 5.214], [9.016, 8.807, 8.779], [0.832, 10.281, 5.443], [1.744, 4.281, 5.62], [8.365, 6.366, 0.272], [2.078, 6.779, 2.932], [3.695, 8.651, 5.005], [8.873, 0.794, 2.773], [7.719, 4.339, 2.611], [3.268, 5.098, 0.403], [3.269, 9.546, 8.043], [8.876, 3.061, 10.665], [0.814, 7.884, 10.411], [4.011, 9.136, 0.361], [6.573, 2.967, 6.382], [3.176, 1.878, 10.127], [8.41, 0.36, 6.211], [5.944, 1.799, 1.097], [8.6, 8.245, 3.327], [0.227, 2.165, 7.751], [6.135, 0.498, 9.073], [0.947, 3.167, 2.177]], "O": [[10.506, 6.211, 7.008], [10.66, 9.581, 9.653], [6.603, 8.692, 3.524], [3.613, 7.764, 6.926], [7.259, 10.75, 1.606], [10.229, 2.356, 3.493], [2.209, 5.147, 7.556], [4.089, 1.092, 8.209], [7.309, 0.204, 4.358], [9.537, 1.575, 9.168], [10.734, 3.411, 5.954], [1.494, 1.009, 9.21], [4.616, 3.394, 0.03], [2.445, 1.925, 1.303], [8.043, 4.588, 6.824], [7.241, 6.338, 3.118], [8.457, 8.322, 1.192], [9.914, 9.88, 3.73], [4.601, 5.907, 9.296], [10.671, 2.4, 0.586], [2.162, 2.396, 6.818], [9.272, 7.219, 4.966], [7.654, 7.182, 8.416], [4.628, 4.86, 2.384], [6.345, 4.022, 4.503], [5.919, 8.512, 0.883], [7.992, 4.695, 9.589], [0.659, 7.915, 1.664], [10.76, 4.235, 8.724], [3.659, 7.103, 1.093], [7.801, 2.435, 1.851], [2.433, 3.125, 3.877], [9.81, 6.938, 9.699], [10.424, 0.526, 6.608], [4.561, 10.332, 3.676], [10.352, 10.727, 1.351], [1.652, 6.113, 9.932], [6.845, 2.376, 10.082], [6.434, 5.634, 0.637], [0.982, 6.197, 4.77], [4.872, 2.018, 2.865], [1.71, 5.058, 1.839], [7.584, 9.868, 10.02], [2.864, 10.699, 6.309], [9.08, 4.577, 4.198], [2.262, 3.739, 9.813], [1.464, 0.487, 3.699], [8.417, 2.283, 5.353], [5.373, 4.005, 7.762], [8.086, 9.327, 7.004], [2.68, 10.097, 1.652], [5.568, 9.521, 5.777], [4.764, 0.408, 10.796], [1.808, 8.732, 4.032], [5.92, 6.642, 6.283], [9.206, 4.756, 1.195], [2.525, 9.001, 9.815], [4.077, 7.18, 3.665], [4.538, 2.076, 5.664], [6.952, 1.207, 7.371], [0.407, 8.502, 6.331], [3.739, 4.952, 5.469], [5.305, 9.37, 8.609]], "Si": [[9.629, 3.181, 4.798], [6.068, 10.017, 4.266], [1.439, 4.842, 8.969], [3.465, 1.448, 6.716], [7.291, 9.409, 0.714], [10.777, 7.093, 5.703]], "Sn": [[0.84, 9.737, 2.495], [10.815, 0.629, 10.408], [9.117, 5.557, 8.172], [4.218, 5.733, 7.284], [4.398, 3.697, 4.001], [5.407, 6.75, 2.188], [6.349, 8.31, 7.274], [3.234, 0.863, 2.821], [5.94, 4.39, 9.696]]}}, "structure_relaxed_by_dft": {"cubic_cell_side_angstrom": 10.828, "positions_angstrom": {"In": [[7.551, 5.794, 5.212], [9.019, 8.787, 8.742], [0.82, 10.27, 5.431], [1.745, 4.273, 5.608], [8.356, 6.363, 0.277], [2.078, 6.772, 2.935], [3.68, 8.655, 5.004], [8.858, 0.803, 2.772], [7.712, 4.334, 2.608], [3.266, 5.094, 0.407], [3.236, 9.531, 8.036], [8.869, 3.054, 10.645], [0.804, 7.865, 10.409], [4.006, 9.122, 0.357], [6.56, 2.961, 6.368], [3.176, 1.869, 10.109], [8.399, 0.353, 6.187], [5.944, 1.788, 1.092], [8.598, 8.233, 3.317], [0.228, 2.165, 7.741], [6.127, 0.491, 9.054], [0.945, 3.165, 2.171]], "O": [[10.492, 6.194, 7.006], [10.64, 9.565, 9.647], [6.596, 8.678, 3.513], [3.601, 7.749, 6.923], [7.256, 10.741, 1.589], [10.219, 2.359, 3.486], [2.205, 5.134, 7.549], [4.085, 1.087, 8.192], [7.296, 0.211, 4.337], [9.52, 1.566, 9.152], [10.716, 3.415, 5.954], [1.496, 0.99, 9.189], [4.611, 3.388, 0.028], [2.445, 1.925, 1.293], [8.028, 4.575, 6.816], [7.246, 6.34, 3.106], [8.458, 8.316, 1.186], [9.9, 9.878, 3.743], [4.592, 5.904, 9.29], [10.656, 2.389, 0.589], [2.16, 2.393, 6.803], [9.262, 7.226, 4.974], [7.63, 7.162, 8.409], [4.619, 4.864, 2.377], [6.348, 4.023, 4.488], [5.917, 8.497, 0.876], [7.976, 4.686, 9.579], [0.645, 7.896, 1.676], [10.731, 4.222, 8.722], [3.648, 7.103, 1.1], [7.796, 2.436, 1.842], [2.437, 3.107, 3.868], [9.797, 6.925, 9.681], [10.407, 0.534, 6.597], [4.548, 10.322, 3.667], [10.324, 10.708, 1.353], [1.65, 6.099, 9.931], [6.838, 2.365, 10.057], [6.425, 5.633, 0.637], [0.987, 6.193, 4.772], [4.869, 2.019, 2.852], [1.709, 5.051, 1.845], [7.579, 9.846, 9.984], [2.862, 10.682, 6.288], [9.078, 4.585, 4.191], [2.249, 3.718, 9.802], [1.462, 0.496, 3.692], [8.403, 2.28, 5.336], [5.358, 3.997, 7.753], [8.071, 9.304, 6.98], [2.667, 10.084, 1.647], [5.567, 9.504, 5.77], [4.754, 0.397, 10.783], [1.795, 8.72, 4.035], [5.908, 6.631, 6.279], [9.205, 4.749, 1.193], [2.509, 8.975, 9.807], [4.08, 7.177, 3.674], [4.541, 2.07, 5.647], [6.939, 1.193, 7.347], [0.417, 8.497, 6.353], [3.741, 4.939, 5.46], [5.274, 9.352, 8.604]], "Si": [[9.617, 3.183, 4.791], [6.056, 10.003, 4.256], [1.431, 4.83, 8.962], [3.464, 1.441, 6.697], [7.289, 9.395, 0.7], [10.768, 7.089, 5.708]], "Sn": [[0.834, 9.723, 2.494], [10.802, 0.623, 10.393], [9.097, 5.547, 8.163], [4.207, 5.728, 7.275], [4.401, 3.694, 3.985], [5.405, 6.755, 2.194], [6.328, 8.298, 7.278], [3.224, 0.872, 2.816], [5.932, 4.384, 9.682]]}}, "run_times": ["melt and quench on the learned potential PET-MAD-S 1.6 (with VASP's single points, to correct its pressure), 6 runs (100 to 103 atoms): 2,034 to 4,866 s each on 16 vCPUs (AMD EPYC, Intel Xeon).", "r²SCAN+rVV10 relaxation in VASP, 6 runs (100 to 103 atoms): 450 to 2,892 s each on 16 vCPUs (AMD EPYC, Intel Xeon).", "r²SCAN response to a field in VASP, 4 runs (100 to 103 atoms): 1,751 to 2,868 s each on 16 vCPUs (AMD EPYC).", "r²SCAN+rVV10 force constants in VASP, 4 runs (100 to 103 atoms): 663 to 1,158 s each on 16 vCPUs (AMD EPYC, Intel Xeon).", "r²SCAN+rVV10 elastic constants in VASP, 6 runs (100 to 103 atoms): 1,167 to 1,566 s each on 16 vCPUs (AMD EPYC, Intel Xeon).", "HSE06 levels in VASP, 4 runs (100 to 103 atoms): 202 to 320 s each on 16 vCPUs (AMD EPYC, Intel Xeon).", "r²SCAN optical spectrum in VASP, 4 runs (100 to 103 atoms): 1,381 to 2,220 s each on 16 vCPUs (AMD EPYC, Intel Xeon)."]}